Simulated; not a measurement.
{"formula": "BaGaTeO6", "space_group": "P-31c", "property": "relaxed structure and formation energy", "method": {"name": "r²SCAN", "program": "dft", "known_error": "On oxides and halides in our tests, it missed measured formation enthalpies by 0.07 eV per atom and volumes by 1% on average. Its competing phases and elements may have used any of our builds. Put on one zero, their energies agreed within 0.13 meV per atom in nine of ten, but about one magnetic run in fifty ended in another state."}, "notes": ["A learned potential took the relaxation's first steps, and DFT finished it. No distortion of lower symmetry was looked for, except any that an order of spins or orbitals brings, so the crystal may be unstable against one.", "The values with spin–orbit coupling rest on a further run, with no atom moved and the spins started along c. All the others leave it out.", "The hull is built from a list of measured and predicted phases of these elements, in the same method. Most of those were relaxed by a learned potential and then loosely by DFT, which in a few left the potential's cell as it was.", "The states at the Fermi level are averaged over about 0.1 eV.", "The formation energy is relative to bcc Ba, α-Ga, trigonal Te and O₂ molecules.", "Our list of phases has no other structure of this formula, so none was compared.", "Without a U, r²SCAN can turn an insulating oxide or halide with moments into a metal.", "r²SCAN can give a metal moments that are too large, or that the real one lacks, and can choose the wrong order."], "caution": "Some of these results are doubtful; see the notes after them.", "values": {"formation_energy_eV_per_atom": -1.762, "energy_above_hull_meV_per_atom": 118, "cohesive_energy_eV_per_atom": 4.45, "band_gap_eV": 0.0, "states_at_fermi_level_per_eV_per_atom": 0.69, "unenhanced_sommerfeld_coefficient_mJ_per_K2_per_mol_of_atoms": 1.64, "density_g_per_cm3": 5.29, "volume_Å3_per_atom": 15.03, "magnetic_order": "ferromagnetic", "kind_of_order_is_decided_in_this_method": false, "net_moment_μB_per_formula_unit": 1.0, "formation_energy_with_spin_orbit_eV_per_atom": -1.755, "band_gap_with_spin_orbit_eV": 0.0, "states_at_fermi_level_with_spin_orbit_per_eV_per_atom": 0.69, "dimensions_of_bonding": 3, "is_polar": false, "nearest_neighbours_Å": {"Te–O": 1.92, "Ga–O": 1.98, "Ba–O": 2.69}, "neighbours": {"Ba": "6 O at 2.69 Å [BaO₆ octahedron, angles 82 to 98°]", "Ga": "6 O at 1.98 Å [GaO₆ octahedron, angles 77 to 100°]", "Te": "6 O at 1.92 Å [TeO₆ octahedron, angles 80 to 100°]", "O": "1 Te at 1.92 Å, 1 Ga at 1.98 Å (Te–O–Ga 101°) and 1 Ba at 2.69 Å"}, "lowest_mixture_of_other_formulas": [{"formula": "BaTeO4", "space_group": "Pbcn", "share_of_atoms": 0.667, "formation_energy_eV_per_atom": -1.948, "structure_is_from": "the Materials Project"}, {"formula": "Ga2O3", "space_group": "C2/m", "share_of_atoms": 0.278, "formation_energy_eV_per_atom": -2.087, "structure_is_from": "the Materials Project"}, {"formula": "O2", "space_group": "C2/m", "share_of_atoms": 0.056, "formation_energy_eV_per_atom": -0.028, "structure_is_from": "the Materials Project"}], "energy_above_that_mixture_meV_per_atom": 118}, "structure": {"cell": {"a": 5.228, "c": 11.429}, "sites": [["Ba", "2b", 0, 0, 0], ["Ga", "2c", "1/3", "2/3", 0.25], ["Te", "2d", "2/3", "1/3", 0.25], ["O", "12i", 0.0078, 0.3928, 0.6543]], "relaxed_in": "r²SCAN", "before_relaxation": {"source": "a calculated one from the Alexandria database", "space_group": "P-31c", "cell": {"a": 5.294, "c": 11.62}, "sites": [["Ba", "2b", 0, 0, 0], ["Ga", "2c", "1/3", "2/3", 0.25], ["Te", "2d", "2/3", "1/3", 0.25], ["O", "12i", 0.0086, 0.3926, 0.6539]]}}, "notes_on_the_results": {"notes": ["A rougher run with slight opposed spins ended close enough in energy to parallel spins that those may not be the lowest, so the kind of order isn't decided.", "Through its 6 O, Ba shares corners with 6 Ga and 6 Te. Through its 6 O, Ga shares edges with 3 Te, and corners with 6 Ba. Through its 6 O, Te shares edges with 3 Ga, and corners with 6 Ba."]}, "run_times": {"relaxation_and_ground_state": ["The learned potential PET-MAD, first guess at the structure, which DFT may not use (18 atoms): 10 s on 4 vCPUs (Intel Xeon).", "r²SCAN single point, 2 runs (18 atoms): 7 s (147 k-points, light settings) and 16 s (48 k-points, spin-polarised) on 4 vCPUs (AMD EPYC).", "r²SCAN single point, 9 runs (18 atoms): from 10 s to 26 s (both of those: 147 k-points, spin-polarised, light settings) on 16 vCPUs (AMD EPYC), summing to 2.2 min.", "r²SCAN relaxation, 2 runs (18 atoms): 18 s (500 k-points, 4 steps) and 25 s (196 k-points, spin-polarised, 6 steps) on 16 vCPUs (AMD EPYC).", "r²SCAN single point with band energies, 2 runs (18 atoms, 500 k-points, spin-polarised): 22 s (bands at 15 k-points) and 41 s (bands at 126 k-points) on 16 vCPUs (AMD EPYC).", "r²SCAN single point with density of states (18 atoms, 75 k-points, 600-point k-mesh for the density of states, spin-polarised): 21 s on 16 vCPUs (AMD EPYC).", "r²SCAN+SOC single point with density of states (18 atoms, 75 k-points, 600-point k-mesh for the density of states): 43 s on 16 vCPUs (AMD EPYC).", "Together these used 84 vCPU-minutes."]}}